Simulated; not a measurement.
{"formula": "PrFe2Si2", "space_group": "I4/mmm", "property": "magnetic ground state among collinear orders", "method": {"name": "r²SCAN", "program": "our DFT code", "known_error": "On metals of V to Ni other than oxides and halides in our tests, it told rightly whether a magnet has a net moment or is an antiferromagnet in 82 of 96, made strong magnets' net moments 14% too large on average, and gave moments to 13 of 22 that have no magnetic order. Its competing phases and elements may have used one too. Put on one zero, their energies agreed within 0.13 meV per atom in nine of ten, but about one magnetic run in fifty ended in another state."}, "notes": ["The moments are spins alone, and a site's is that within a sphere whose radius is about 0.4 of its atom's shortest bond.", "The polarisation is averaged over about 0.1 eV.", "Moments that are too large can reverse the polarisation's sign, as they do in iron.", "Pr is calculated as trivalent, with its 4f electrons held in the core, so their moment and levels are left out. Its PAW file is pslibrary's, regenerated with an added f projector that was set by agreement with VASP.", "r²SCAN puts the magnetic metals Cr, Fe and Co too low in energy beside many of their compounds, so one that has been made can seem unstable, most of all where that element is among its competing phases.", "In our tests r²SCAN made most magnetic metals' net moments too large, a few by over half. A weak moment can be several times too large, and even a large one may not be real."], "caution": "Some of these results are doubtful; see the notes after them.", "structure": {"cell": {"a": 3.986, "c": 10.545}, "sites": [["Pr", "2a", 0, 0, 0], ["Fe", "4d", 0, 0.5, 0.25], ["Si", "4e", 0, 0, 0.3811]], "relaxed_in": "r²SCAN", "starting_structure": "a measured one from the Crystallography Open Database"}, "values": {"magnetic_order_without_4f_moments": "ferromagnetic", "kind_of_order_is_decided_in_this_method": true, "net_moment_without_4f_moments_μB_per_formula_unit": 5.11, "magnetisation_without_4f_moments_T": 0.71, "site_moments_without_4f_moments_μB": {"Fe": 2.68, "Si": -0.07}, "spin_polarisation_at_fermi_level_percent_without_4f_moments": 6, "list_of_orders": [{"order": "spins opposed in half of the Fe–Fe pairs at 2.88 Å and none at 5.05 Å", "energy_meV_per_magnetic_atom": -52}, {"order": "spins opposed in half of the Fe–Fe pairs at 2.88 Å and all at 5.05 Å", "energy_meV_per_magnetic_atom": -52}, {"order": "parallel spins", "energy_meV_per_magnetic_atom": 0}, {"order": "spins opposed in all of the Fe–Fe pairs at 2.88 Å and none at 5.05 Å", "energy_meV_per_magnetic_atom": 12.1}]}, "ground_state": {"method": "r²SCAN", "program": "our DFT code", "energy_above_hull_meV_per_atom": 9}, "notes_on_the_results": {"notes": ["By their coarse meshes of k-points, the list's energies can be several meV off.", "This is the lowest state found from 21 collinear starts. The list's distances and energies, per Fe, are from rougher runs with fewer k-points, on one structure from earlier in the search, far from the final one. With the two compared states relaxed and with the full k-points, the best other state lies 17.8 meV per Fe higher. The list leaves out further states, from +12.2 up."]}}